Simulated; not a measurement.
{"formula": "Cs2CuCl4", "space_group": "Pnma", "property": "the elastic constants, and the bulk, shear and Young's moduli", "method": {"name": "small strains, starting from the crystal as relaxed in vdW-DF3-opt2", "program": "VASP 6.6.1", "run_in": "vdW-DF3-opt2", "as_run": ["VASP strained the relaxed crystal, in vdW-DF3-opt2."], "in_general": "The cell is strained slightly along each independent direction, its atoms are relaxed, and the elastic constants are read from the stresses, in the ground state's own method and magnetic order. The moduli are Hill's means for a dense polycrystal at 0 K. They say how a perfect crystal gives at first, and nothing of when it yields or breaks. Our DFT code, VASP or ABINIT gives the forces and stresses, and our own scripts fit the constants to them. Outside our DFT code they also relax the atoms, and they correct VASP's stress for its cutoff."}, "notes": ["VASP strained the relaxed crystal, in vdW-DF3-opt2."], "caution": "Some of these results are doubtful; see the notes after them.", "structure": {"cell": {"a": 9.665, "b": 7.472, "c": 12.165}, "sites": [["Cs", "4c", 0.0105, 0.25, 0.169], ["Cs", "4c", 0.1319, 0.25, 0.6058], ["Cu", "4c", 0.23, 0.25, 0.9187], ["Cl", "4c", 0.001, 0.25, 0.8775], ["Cl", "4c", 0.3508, 0.25, 0.0775], ["Cl", "8d", 0.208, 0.0197, 0.3577]], "relaxed_in": "vdW-DF3-opt2", "starting_structure": "a measured one from the Crystallography Open Database"}, "values": {"bulk_modulus_in_GPa": 16, "shear_modulus_in_GPa": 5, "Young's_modulus_in_GPa": 15}, "notes_on_the_results": {"notes": ["Elastic constants in GPa (atoms relaxed under strains of about 1%, x along a and y in the plane of a and b): C₁₁ = 28.6, C₁₂ = 7.0, C₁₃ = 12.9, C₂₂ = 28.0, C₂₃ = 9.6, C₃₃ = 28.7, C₄₄ = 2.0, C₅₅ = 6.7, C₆₆ = 4.5.", "A polycrystal, by Hill's mean: bulk modulus 16.0 GPa, shear modulus 5.5 GPa, Young's modulus 14.7 GPa, Poisson's ratio 0.35. The crystal is so anisotropic that the mean is only a rough guide, since Reuss's and Voigt's bounds put the shear modulus between 4.6 and 6.4 GPa."]}, "run_times": {"this_calculation": ["The learned potential PET-OMat, finite-difference Hessian to precondition DFT's relaxation, 7 runs (28 atoms): 11 to 15 s each on 4 vCPUs (AMD EPYC), summing to 94 s.", "VASP, vdW-DF3-opt2 relaxation in a fixed cell for the elastic constants, 7 runs (28 atoms, 240 k-points, spin-polarised, 3 steps): 63 min to 2.5 h each on 32 vCPUs, summing to 14 h.", "VASP, vdW-DF3-opt2 single point for the elastic constants (28 atoms, 240 k-points, spin-polarised): 38 min on 32 vCPUs (Intel Xeon).", "Together these used 478 vCPU-hours."]}}